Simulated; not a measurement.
{"formula": "Tl2MgSnS4", "space_group": "I-42m", "property": "effective masses", "method": {"name": "r²SCAN+rVV10 without spin–orbit coupling or phonons, as the bare bands' conductivity masses, averaged over each edge's carriers at 300 K", "program": "The DFT code and BoltzTraP2 26.3.1", "known_error": "Without spin–orbit coupling, masses in compounds of Tl, Pb, Bi, Po or At can be far off, and in our tests on two lead chalcogenides were about four times the measured ones or more."}, "notes": ["A carrier's mass is the harmonic mean over directions.", "The distance to the next band is the least at one k-point, among the states within 0.1 eV of the edge.", "Spin–orbit coupling on its heavy atoms can change the masses markedly.", "Coordinates of k are in the reciprocal axes of the conventional cell.", "The remaining notes are on the crystal's structure and ground state.", "Without spin–orbit coupling, a narrow gap in r²SCAN+rVV10 of a compound of Sb, Te, Hg or Tl can be too wide as well as too narrow.", "With spin–orbit coupling a gap in r²SCAN+rVV10 is usually too narrow, so it needn't be nearer the real one than the gap without."], "values": {"electron_mass_mₑ": 0.38, "electron_masses_by_direction_mₑ": {"in the ab plane": 0.5, "along c": 0.25}, "electron_density_of_states_mass_mₑ": 0.38, "effective_density_of_conduction_states_at_300_K_per_cm3": 6e+18, "conduction_bottom_at": "zone-boundary point k = (1, 0, 0)", "distance_to_the_next_conduction_band_eV": 1.65, "hole_mass_mₑ": 0.59, "hole_masses_by_direction_mₑ": {"in the ab plane": 0.42, "along c": 3.3}, "hole_density_of_states_mass_mₑ": 0.85, "effective_density_of_valence_states_at_300_K_per_cm3": 2e+19, "valence_top_at": "zone-boundary point k = (1, 0, 0)", "distance_to_the_next_valence_band_eV": 0.96}, "structure": {"cell": {"a": 7.811, "c": 6.534}, "sites": [["Tl", "4c", 0, 0.5, 0], ["Mg", "2a", 0, 0, 0], ["Sn", "2b", 0, 0, 0.5], ["S", "8i", 0.1655, 0.1655, 0.2586]], "relaxed_in": "r²SCAN+rVV10", "starting_structure": "a calculated one, made by putting other elements into a structure from the Materials Project or the Crystallography Open Database and relaxing it with the learned potential PET-OMat"}, "ground_state": {"method": "r²SCAN+rVV10", "program": "dft", "energy_above_hull_meV_per_atom": 30, "magnetic_order": "none"}, "run_times": {"this_property": ["r²SCAN+rVV10 single point with band energies, 2 runs (8 atoms, 45 k-points): 10 s (bands at 36 k-points) and 12 s (bands at 67 k-points) on 4 vCPUs.", "r²SCAN+rVV10 single point with band energies, 4 runs (8 atoms, 45 k-points): from 7 s (bands at 102 k-points) to 15 s (bands at 320 k-points) on 16 vCPUs, summing to 40 s.", "BoltzTraP2, band interpolation and Boltzmann transport (8 atoms, 2 bands, 292 irreducible k-points): 10 s on 4 vCPUs (Intel Xeon).", "Together these used 13 vCPU-minutes."]}}